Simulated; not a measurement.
{"material": "amorphous SiO₂/largely crystalline HfO₂ with an oxide layer of 75% La and 25% Hg", "family": "dipole layers between amorphous silica and largely crystalline hafnia", "design": {"dopant": "La", "codopant": "Hg", "share": 25}, "added_cations_1e14_per_cm2": {"Hg": 1.81, "La": 5.44}, "method": "Learned potentials made this structure. NEP89 quenched the two films, and PET-MAD relaxed them, and then, with every mass set to 25 u, melted the middle of the stack at 5000 K, held it at 3200 K for 4.5 ps, cooled it to 1400 K in 9 ps and then to 100 K, and relaxed it. r²SCAN at 500 eV (PAW, Γ point, dipole correction) then relaxed it for up to 12 steps, towards 0.12 eV/Å. Atoms tagged 0 stayed where the potentials put them, and those tagged 2 moved as one body. The undoped stacks' and crystalline oxides' values were calculated beforehand in the DFT code, with the same PAW files. A threshold shift is the vacuum step of a blank, which is the same stack with a layer of HfO₂, less this stack's.", "check_against_measurements": "This method missed its check: for six elements, differences between mean shifts were 0.32 V off, where 0.25 was allowed and predicting no change gives 0.44. That supports a large change's direction, and not its size. The other quantities are unchecked. No measured shift was compared for Hg.", "limits": "There is no silicon channel, gate metal or fixed charge, and the layer was put at the interface by hand. The potentials have no explicit long-range electrostatics. PET-MAD's energies favour large dipoles more than r²SCAN's do, so it probably exaggerates differences between layers. The slab's free faces can set its gap. The melt's height is fixed by an assumed volume for each oxide, which the added thickness mostly repeats.", "note": "This is one small glass. Its step scatters from glass to glass by 0.6 to 1.2 V, depending on the layer, so only the mean of many is a prediction. A state's shares are as the DFT code divides it among the atoms, and another division would give other shares.", "zero_of_the_shifts": "The blank only adds HfO₂ to HfO₂, which should shift nothing, yet its vacuum step lies 0.26 ± 0.05 V from that of the stack with no layer, for an unknown cause. So the zero of these shifts is unsure by about that much, and those from the blank were mostly more negative than the measured ones.", "threshold_shift_of_all_cells_V": {"mean": -0.756, "standard_error": 0.068, "cells": 102, "mean_from_the_stack_with_no_layer": -0.483}, "r2SCAN": {"vacuum_step_hafnia_less_silica_eV": -0.738, "slab_gap_eV": 3.396, "highest_filled_state_shares": {"O": 0.95, "Si": 0.0, "Hf": 0.04, "Hg": 0.0, "La": 0.01}, "lowest_empty_state_shares": {"O": 0.55, "Si": 0.05, "Hf": 0.0, "Hg": 0.36, "La": 0.03}, "threshold_shift_V": -0.763, "largest_force_left_eV_per_angstrom": 0.118, "dopants": {"Hg": {"effective_coordination_number": 2.17, "oxygen_bond_angstrom": 2.026, "share_of_its_oxygens_on_Si": 0.75, "share_of_its_oxygens_on_Hf": 0.0}, "La": {"effective_coordination_number": 5.67, "oxygen_bond_angstrom": 2.453, "share_of_its_oxygens_on_Si": 0.4, "share_of_its_oxygens_on_Hf": 0.67}}, "Si_O_Si_bridges": 41, "oxygens_on_one_Si": 14, "O_O_bonds": 0}, "structure_from_the_learned_potentials": {"cell_angstrom": [10.5, 10.5, 29.0], "elements": "O Si O O O O Si O O O Si O O O Si O O Si O Si O Si O O O Si O Si Si O Si Si O O O O Si O O O O O Si O O O O O Si Si Si Si O O O O O O O O Si O O Si Si Si O O Si O Si O O Hf O Hf Hf Hf Hf O Hf O Hf Hf O O Hf O Hf O Hf O Hf O O Hf O O O Hf O Hf O O O O O O O O O O Hf O O O O O O O O O O O Hf Hf Hf O Hf O O Hf O O O O Hf O Hf O Hf O O O O O O O O O O O O Hg La La La O La La O Hg La", "tags": "0101000010011010010001010111010000100011110111101101010110111110100100111122112212211212121122221111122122211221212221111222122111121211122221211111111111111111111", "positions_angstrom": [[2.121, 7.28, 5.067], [6.65, 8.863, 9.709], [10.264, 1.556, 7.802], [4.962, 6.339, 12.578], [2.691, 8.242, 7.556], [8.355, 8.876, 6.621], [4.831, 10.38, 5.95], [0.05, 10.174, 5.841], [8.492, 3.993, 11.65], [6.27, 8.581, 8.189], [0.687, 0.964, 6.578], [1.328, 6.604, 12.374], [1.331, 2.543, 9.811], [10.127, 7.461, 5.438], [0.57, 7.143, 11.044], [0.096, 8.623, 7.854], [5.405, 4.219, 6.216], [5.988, 4.795, 9.709], [1.073, 3.748, 7.406], [0.381, 2.865, 8.561], [3.674, 9.359, 5.372], [8.469, 3.317, 10.191], [3.021, 3.514, 5.543], [0.252, 8.712, 11.046], [0.8, 4.905, 5.083], [3.239, 1.862, 13.517], [3.646, 9.205, 17.791], [4.039, 9.599, 13.63], [0.868, 6.426, 5.65], [2.149, 1.432, 14.578], [1.425, 3.586, 5.831], [3.498, 0.993, 8.173], [4.831, 1.484, 5.476], [4.603, 10.494, 7.543], [8.091, 8.152, 9.97], [6.742, 6.724, 6.459], [9.913, 8.779, 6.391], [4.023, 2.496, 7.775], [3.187, 0.83, 9.79], [8.044, 0.049, 15.916], [0.977, 0.553, 11.586], [8.797, 8.054, 16.91], [6.857, 8.356, 6.703], [4.22, 3.111, 13.895], [2.075, 4.365, 14.899], [9.67, 3.757, 9.201], [7.031, 3.567, 9.403], [1.055, 6.288, 7.269], [0.791, 4.788, 15.779], [8.114, 6.868, 10.942], [1.317, 7.613, 8.159], [10.493, 9.864, 12.12], [0.813, 2.128, 5.428], [0.031, 9.219, 13.613], [2.126, 0.716, 7.32], [8.653, 1.714, 10.364], [2.687, 2.398, 12.009], [6.137, 9.443, 5.707], [4.808, 4.233, 10.698], [1.43, 7.017, 9.672], [5.765, 7.635, 12.218], [9.63, 6.367, 11.031], [3.184, 6.888, 14.802], [5.452, 5.758, 6.83], [7.82, 0.656, 11.239], [3.242, 7.932, 6.038], [4.287, 6.706, 6.223], [6.865, 10.396, 10.159], [4.372, 2.923, 6.232], [5.309, 5.519, 8.436], [2.041, 1.495, 10.796], [5.542, 8.206, 10.706], [6.335, 3.815, 17.788], [9.8, 4.167, 19.621], [2.675, 3.451, 21.912], [4.426, 4.865, 22.398], [2.77, 2.63, 19.899], [9.973, 0.841, 19.721], [4.425, 10.112, 22.412], [6.18, 5.977, 22.118], [5.646, 7.813, 20.057], [9.674, 3.447, 21.916], [0.925, 4.862, 22.398], [4.233, 7.795, 16.276], [6.442, 8.582, 18.448], [2.675, 0.725, 22.116], [8.036, 9.797, 17.95], [4.424, 8.738, 23.883], [1.47, 7.782, 14.238], [7.921, 3.49, 23.871], [4.847, 0.54, 18.474], [1.468, 7.569, 18.776], [9.676, 2.196, 23.5], [2.675, 8.699, 21.928], [4.422, 3.493, 23.869], [0.926, 10.11, 22.412], [6.131, 7.624, 15.764], [9.423, 5.672, 18.248], [4.122, 1.504, 16.874], [2.691, 5.728, 18.932], [6.74, 0.831, 17.955], [7.927, 4.863, 22.402], [0.925, 6.297, 23.929], [3.754, 7.294, 19.878], [4.426, 1.054, 23.928], [6.172, 3.452, 21.914], [6.173, 8.7, 21.928], [0.746, 2.422, 19.982], [7.946, 4.487, 20.352], [0.926, 1.053, 23.93], [0.928, 3.491, 23.869], [4.179, 0.61, 13.054], [2.676, 7.444, 23.507], [4.176, 4.652, 20.266], [7.931, 6.296, 23.932], [9.675, 0.72, 22.12], [6.178, 0.725, 22.118], [1.122, 4.997, 20.197], [6.247, 6.064, 19.362], [3.928, 9.598, 15.238], [0.891, 9.988, 20.344], [9.677, 5.975, 22.114], [9.674, 8.696, 21.927], [4.425, 6.298, 23.927], [6.031, 3.958, 19.733], [7.924, 10.11, 22.414], [6.176, 2.201, 23.499], [4.85, 2.155, 19.708], [2.609, 9.088, 19.679], [4.54, 9.764, 20.264], [6.995, 5.865, 10.394], [2.676, 2.201, 23.498], [8.274, 10.248, 20.024], [2.674, 5.977, 22.113], [2.84, 3.71, 18.275], [10.157, 3.672, 16.002], [0.147, 7.167, 17.288], [7.926, 1.051, 23.933], [9.677, 7.443, 23.507], [0.926, 8.738, 23.883], [6.177, 7.446, 23.509], [0.158, 6.282, 15.236], [7.921, 8.737, 23.885], [9.993, 0.074, 17.911], [9.017, 2.536, 18.781], [2.732, 8.893, 13.038], [2.71, 0.734, 19.022], [6.921, 1.28, 12.432], [4.1, 6.081, 17.386], [7.437, 7.369, 12.391], [1.233, 8.54, 16.105], [8.893, 10.244, 12.055], [7.008, 4.223, 15.34], [7.717, 4.12, 13.497], [7.203, 6.113, 17.273], [8.18, 2.454, 16.62], [4.22, 3.726, 16.313], [1.35, 5.478, 17.216], [3.186, 5.058, 12.828], [2.045, 0.315, 16.552], [5.502, 8.888, 13.243], [5.599, 2.596, 11.663], [7.943, 8.903, 14.612]]}, "structure_after_r2SCAN": {"cell_angstrom": [10.5, 10.5, 29.0], "elements": "O Si O O O O Si O O O Si O O O Si O O Si O Si O Si O O O Si O Si Si O Si Si O O O O Si O O O O O Si O O O O O Si Si Si Si O O O O O O O O Si O O Si Si Si O O Si O Si O O Hf O Hf Hf Hf Hf O Hf O Hf Hf O O Hf O Hf O Hf O Hf O O Hf O O O Hf O Hf O O O O O O O O O O Hf O O O O O O O O O O O Hf Hf Hf O Hf O O Hf O O O O Hf O Hf O Hf O O O O O O O O O O O O Hg La La La O La La O Hg La", "tags": "0101000010011010010001010111010000100011110111101101010110111110100100111122112212211212121122221111122122211221212221111222122111121211122221211111111111111111111", "positions_angstrom": [[2.121, 7.28, 5.067], [6.738, 8.866, 9.682], [10.264, 1.556, 7.802], [5.285, 6.354, 12.655], [2.691, 8.242, 7.556], [8.355, 8.876, 6.621], [4.831, 10.38, 5.95], [0.05, 10.174, 5.841], [8.613, 4.016, 11.549], [6.27, 8.581, 8.189], [0.687, 0.964, 6.578], [1.494, 6.699, 12.35], [1.355, 2.589, 9.794], [10.127, 7.461, 5.438], [0.711, 7.194, 11.031], [0.096, 8.623, 7.854], [5.405, 4.219, 6.216], [6.082, 4.841, 9.684], [1.073, 3.748, 7.406], [0.381, 2.865, 8.561], [3.674, 9.359, 5.372], [8.508, 3.333, 10.107], [3.021, 3.514, 5.543], [0.407, 8.769, 10.987], [0.8, 4.905, 5.083], [3.429, 1.996, 13.41], [4.135, 9.406, 17.632], [4.256, 9.736, 13.441], [0.868, 6.426, 5.65], [2.362, 1.566, 14.483], [1.425, 3.586, 5.831], [3.498, 0.993, 8.173], [4.831, 1.484, 5.476], [4.603, 10.494, 7.543], [8.21, 8.183, 9.85], [6.742, 6.724, 6.459], [9.913, 8.779, 6.391], [4.023, 2.496, 7.775], [3.222, 0.861, 9.783], [8.496, 0.272, 15.796], [1.08, 0.648, 11.578], [9.245, 8.263, 16.76], [6.857, 8.356, 6.703], [4.463, 3.209, 13.751], [2.439, 4.524, 14.81], [9.687, 3.806, 9.12], [7.07, 3.581, 9.332], [1.055, 6.288, 7.269], [1.184, 4.982, 15.708], [8.269, 6.912, 10.841], [1.317, 7.613, 8.159], [10.639, 9.924, 12.054], [0.813, 2.128, 5.428], [0.22, 9.305, 13.546], [2.126, 0.716, 7.32], [8.715, 1.732, 10.27], [2.788, 2.534, 11.943], [6.137, 9.443, 5.707], [4.955, 4.313, 10.738], [1.534, 7.021, 9.648], [5.984, 7.677, 12.206], [9.779, 6.415, 10.978], [3.49, 7.068, 14.672], [5.452, 5.758, 6.83], [7.93, 0.676, 11.192], [3.242, 7.932, 6.038], [4.287, 6.706, 6.223], [6.935, 10.391, 10.167], [4.372, 2.923, 6.232], [5.309, 5.519, 8.436], [2.124, 1.59, 10.782], [5.671, 8.145, 10.673], [6.819, 3.997, 17.663], [10.303, 4.362, 19.477], [3.206, 3.674, 21.751], [4.957, 5.088, 22.237], [3.272, 2.858, 19.753], [10.486, 1.046, 19.58], [4.956, 10.335, 22.251], [6.711, 6.2, 21.957], [6.166, 8.012, 19.921], [10.205, 3.67, 21.755], [1.456, 5.085, 22.237], [4.596, 7.99, 16.109], [6.993, 8.741, 18.323], [3.206, 0.948, 21.955], [8.538, 10.002, 17.814], [4.955, 8.961, 23.722], [1.765, 7.951, 14.168], [8.452, 3.712, 23.71], [5.322, 0.761, 18.316], [1.963, 7.784, 18.65], [10.207, 2.419, 23.339], [3.206, 8.922, 21.767], [4.953, 3.716, 23.708], [1.457, 10.333, 22.251], [6.496, 7.877, 15.612], [9.867, 5.906, 18.147], [4.617, 1.699, 16.693], [3.193, 5.94, 18.795], [7.229, 1.02, 17.846], [8.458, 5.086, 22.24], [1.456, 6.52, 23.768], [4.277, 7.504, 19.717], [4.957, 1.277, 23.767], [6.703, 3.675, 21.753], [6.704, 8.923, 21.767], [1.254, 2.636, 19.821], [8.459, 4.696, 20.198], [1.457, 1.276, 23.769], [1.459, 3.714, 23.708], [4.343, 0.75, 12.863], [3.207, 7.667, 23.346], [4.667, 4.859, 20.099], [8.462, 6.519, 23.771], [10.206, 0.942, 21.96], [6.708, 0.948, 21.957], [1.645, 5.197, 20.04], [6.719, 6.246, 19.228], [4.174, 9.764, 15.049], [1.418, 10.212, 20.191], [10.208, 6.198, 21.953], [10.204, 8.919, 21.766], [4.956, 6.521, 23.766], [6.537, 4.165, 19.597], [8.455, 10.333, 22.253], [6.707, 2.424, 23.338], [5.34, 2.367, 19.556], [3.12, 9.286, 19.541], [5.066, 9.969, 20.095], [7.164, 5.891, 10.279], [3.207, 2.424, 23.336], [8.788, 10.456, 19.881], [3.205, 6.2, 21.952], [3.334, 3.919, 18.115], [10.542, 3.88, 15.93], [0.58, 7.37, 17.216], [8.457, 1.274, 23.772], [10.208, 7.666, 23.346], [1.457, 8.961, 23.722], [6.708, 7.669, 23.348], [0.528, 6.458, 15.17], [8.452, 8.96, 23.724], [10.511, 0.254, 17.777], [9.515, 2.73, 18.64], [2.959, 9.009, 12.852], [3.215, 0.948, 18.87], [7.108, 1.313, 12.423], [4.572, 6.288, 17.215], [7.653, 7.442, 12.297], [1.635, 8.738, 16.006], [9.033, 10.267, 11.977], [7.303, 4.431, 15.242], [7.921, 4.301, 13.389], [7.634, 6.365, 17.139], [8.588, 2.658, 16.502], [4.705, 3.92, 16.163], [1.788, 5.677, 17.112], [3.392, 5.196, 12.751], [2.442, 0.495, 16.481], [5.72, 9.015, 13.101], [5.802, 2.678, 11.692], [8.256, 9.138, 14.474]]}, "run_times": ["melt and quench of 2 cells with the learned potential PET-MAD, 64 runs (163 atoms): 2,840 to 6,545 s each on 4 vCPUs (AMD EPYC, Intel Xeon).", "r²SCAN relaxation, 112 runs (163 atoms): 130 to 1,193 s each on 16 vCPUs (AMD EPYC, Intel Xeon).", "HSE06 single point, 4 runs (163 atoms): 837 to 1,008 s each on 16 vCPUs (Intel Xeon)."]}